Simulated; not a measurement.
{"series": "Capture at the (0/-1) level of interstitial Si, in several hosts", "what_changes": "the host", "about": "These values are gathered from the members' own records, and the series may have further members that aren't given here. A pair of members is compared in the methods that have both. The methods disagree on it if two put it in opposite orders, each by more than any stated margin, and it's otherwise too close to tell if one is within that margin. Signs are counted likewise. A percentage is null where the mean size is within the margin. Agreement between methods doesn't show that they're right.", "quantities": [{"quantity": "the level above the valence band, in eV", "methods_and_checks": ["DFT, in supercells of 120 to 224 sites, with the screened hybrid HSE06, r²SCAN with 1/ε∞ of exact exchange (DD-r²SCAN), the middle-range hybrid HISS and plain r²SCAN. Each has its own band edges and its own curves, along the line between the two charges' minima. A small v is a vacancy. HSE06's levels passed their lab check, missing 55 measured ones, mostly in Si, Ge and GaN, by 0.13 eV on average (10% of the gap), while HISS's and r²SCAN's failed it. HSE06's differences within a host missed by 0.14 eV, nearly their own mean size, its only three in oxides were about 0.4 eV too shallow, and no gate oxide or silicon nitride was checked."], "members": [{"member": "Si_i in silicon", "note": "It's outside the gap in r²SCAN.", "HSE06": 1.11, "DD-r²SCAN": 1.04, "HISS": 1.36, "r²SCAN": 0.79}, {"member": "Si_i in β-Si₃N₄", "note": "Its own record has further notes.", "HSE06": 4.03, "DD-r²SCAN": 4.58, "HISS": 4.6, "r²SCAN": 3.35}], "agreement": {"margin": 0.03, "all methods": {"on_each_member's_sign": {"agree": 2, "disagree": 0}, "on_each_pair's_order": {"agree": 1, "disagree": 0}}, "DD-r²SCAN against HSE06": {"on_each_member's_sign": {"agree": 2, "disagree": 0}, "on_each_pair's_order": {"agree": 1, "disagree": 0}, "mean_difference": 0.24, "mean_absolute_difference_as_percent_of_the_mean_size": 12.1, "mean_absolute_difference_in_changes_between_members_as_percent_of_their_mean_size": 21.2}, "HISS against HSE06": {"on_each_member's_sign": {"agree": 2, "disagree": 0}, "on_each_pair's_order": {"agree": 1, "disagree": 0}, "mean_difference": 0.41, "mean_absolute_difference_as_percent_of_the_mean_size": 16.0, "mean_absolute_difference_in_changes_between_members_as_percent_of_their_mean_size": 11.0}, "r²SCAN against HSE06": {"on_each_member's_sign": {"agree": 2, "disagree": 0}, "on_each_pair's_order": {"agree": 1, "disagree": 0}, "mean_difference": -0.5, "mean_absolute_difference_as_percent_of_the_mean_size": 19.5, "mean_absolute_difference_in_changes_between_members_as_percent_of_their_mean_size": 12.3}}}, {"quantity": "the mean of the two charges' relaxation energies, in eV", "methods_and_checks": ["DFT, in supercells of 120 to 224 sites, with the screened hybrid HSE06, r²SCAN with 1/ε∞ of exact exchange (DD-r²SCAN), the middle-range hybrid HISS and plain r²SCAN. Each has its own band edges and its own curves, along the line between the two charges' minima. A small v is a vacancy. These missed their lab check: 20 in HSE06, mostly in GaN, were too large by 0.17 eV on average (53% of their mean), as an offset and not a factor, though changes within a host were good to 28%."], "members": [{"member": "Si_i in silicon", "HSE06": 0.06, "DD-r²SCAN": 0.06, "HISS": 0.07, "r²SCAN": 0.05}, {"member": "Si_i in β-Si₃N₄", "note": "Its own record has further notes.", "HSE06": 1.37, "DD-r²SCAN": 1.46, "HISS": 1.48, "r²SCAN": 1.34}], "agreement": {"margin": 0.03, "all methods": {"on_each_member's_sign": {"agree": 2, "disagree": 0}, "on_each_pair's_order": {"agree": 1, "disagree": 0}}, "DD-r²SCAN against HSE06": {"on_each_member's_sign": {"agree": 2, "disagree": 0}, "on_each_pair's_order": {"agree": 1, "disagree": 0}, "mean_difference": 0.045, "mean_absolute_difference_as_percent_of_the_mean_size": 6.3, "mean_absolute_difference_in_changes_between_members_as_percent_of_their_mean_size": 6.9}, "HISS against HSE06": {"on_each_member's_sign": {"agree": 2, "disagree": 0}, "on_each_pair's_order": {"agree": 1, "disagree": 0}, "mean_difference": 0.06, "mean_absolute_difference_as_percent_of_the_mean_size": 8.4, "mean_absolute_difference_in_changes_between_members_as_percent_of_their_mean_size": 7.6}, "r²SCAN against HSE06": {"on_each_member's_sign": {"agree": 2, "disagree": 0}, "on_each_pair's_order": {"agree": 1, "disagree": 0}, "mean_difference": -0.02, "mean_absolute_difference_as_percent_of_the_mean_size": 2.8, "mean_absolute_difference_in_changes_between_members_as_percent_of_their_mean_size": 1.5}}}, {"quantity": "the classical barrier to capturing an electron, in eV, where the level is in the gap and the curves give one under 2.5", "methods_and_checks": ["DFT, in supercells of 120 to 224 sites, with the screened hybrid HSE06, r²SCAN with 1/ε∞ of exact exchange (DD-r²SCAN), the middle-range hybrid HISS and plain r²SCAN. Each has its own band edges and its own curves, along the line between the two charges' minima. A small v is a vacancy. These missed their lab check: half of 16 in HSE06 were 0.12 to 2.3 eV where the measured activation energy is under 0.09, so a high one doesn't show that the real capture is slow."], "members": [{"member": "Si_i in silicon", "note": "DD-r²SCAN's rests on an extended curve.", "HSE06": 0.0, "DD-r²SCAN": 0.01, "HISS": 0.0}, {"member": "Si_i in β-Si₃N₄", "note": "Its own record has further notes. HSE06's, DD-r²SCAN's, HISS's and r²SCAN's rest on an extended curve.", "HSE06": 0.02, "HISS": 0.04, "r²SCAN": 0.01}]}]}